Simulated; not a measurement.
{"material": "amorphous C₅₇Si₂₂H₂₁ at 2.175 g/cm³", "nominal_atomic_percent": {"C": 57.0, "H": 21.0, "Si": 22.0}, "how_its_cells_were_made": "Learned potentials (NEPs) cooled 6 melts of about 114 atoms (starting temperature 3800 to 4000 K) at 8.4 to 35 K/ps, at the stated density. Of several coolings of each, the amorphous one of lowest energy was annealed by the learned potential PET-MAD. The amorphous ones were 4 from NEP89. VASP, in r²SCAN+rVV10 without spin, then relaxed each glass's atoms at 0 K. Springs hindered gas molecules from forming while it was hot. The density is an input. So fast a quench leaves far more dangling bonds than a real film has, and the composition may really crystallise or unmix.", "cells": 4, "density": {"method": "It's an input.", "g_per_cm3": 2.18}, "pressure": {"method": "The static pressure at that density, in r²SCAN+rVV10 by our DFT code.", "known_error": "It was within 1.5 GPa of VASP's in 19 films. It depends on the quench, and isn't a prediction of a deposited film's stress.", "gpa": 0.3}, "thermal_conductivity": {"method": "Calculated by the harmonic theory of Allen and Feldman, in r²SCAN+rVV10 without spin, by our plane-wave PAW DFT code. That relaxed each cell's atoms again at its volume, to 0.003 eV/Å, and found its force constants by perturbation theory, at 500 eV and the k-point (¼, ¼, ¼). They were interpolated to 4×4×4 wavevectors. The long-ranged forces of the Born charges are left out in every cell, where the filled and empty levels at that k-point, which may be a defect's, lie within 0.5 eV, and the levels there are smeared by 0.05 eV. A mode's diffusivity sums its couplings to the others by the heat flux, and we gave that sum's delta function a Gaussian's standard deviation of 2 to 2.1 meV, which is four spacings of the lower half of the modes. The modes have Bose–Einstein statistics, and the structure is frozen at every temperature. Anharmonicity, the long free paths of sound waves, any electrons' heat and a film's interfaces are left out.", "known_error": "It failed its check, and can read far too low. For 17 films of silicon nitride, silicon and carbon at room temperature, it gave a median 0.7 of the measured value, and 0.4 to 1.0 for eight in ten. It told them apart no better than one constant does. Hydrogenated silicon came out at a third of the measured value, and a bulk diamond-like carbon at under a tenth. Three carbon films read 0.8 to 1.5 at room temperature, and 0.4 to 0.9 at 100 K.", "numerical_tests": "In tests on ten networks' cells, more k-points moved the value at 300 K by 1% or less, and the Born charges' forces by up to 3%. Twice the atoms raised silicon's by 11%. VASP's force constants, with our own sum, agreed within about 1% in one cell.", "cautions": ["Some of these results are doubtful; see the notes after them."], "at_300_k_w_per_m_k": 0.854, "its_standard_error_over_the_cells": 0.02, "by_cell_at_300_k_w_per_m_k": {"1": 0.833, "2": 0.88, "3": 0.884, "4": 0.817}, "thermal_diffusivity_at_300_k_mm2_per_s": 0.464, "by_temperature_w_per_m_k": {"100 K": 0.362, "150 K": 0.551, "200 K": 0.687, "250 K": 0.784, "300 K": 0.854, "400 K": 0.943, "500 K": 0.995, "600 K": 1.03}, "notes_on_the_results": {"cautions": ["In cell 1, halving or doubling the Gaussian changes the value at 100 K by 15%."]}}, "minimum_thermal_conductivity": {"method": "Cahill and Pohl's formula, for comparison, with the speeds of sound from Voigt's averages of VASP's r²SCAN+rVV10 elastic constants. For those a learned potential proposed how the ions follow a strain.", "known_error": "For 17 films, the value at 300 K was a median 0.75 of the measured one, and 0.55 to 1.5 for eight in ten. It told them apart no better than one constant does.", "longitudinal_and_transverse_speeds_km_per_s": [8.96, 5.13], "at_300_k_w_per_m_k": 1.6, "at_high_temperature_w_per_m_k": 2.3}, "thermodynamics": {"method": "Our harmonic sums over the same r²SCAN+rVV10 modes of our DFT code, at constant volume.", "known_error": "They weren't checked against measurements. They leave out anharmonicity, expansion, the glass transition and the configurational entropy.", "heat_capacity_j_per_g_k": {"100 K": 0.214, "150 K": 0.389, "200 K": 0.557, "250 K": 0.71, "300 K": 0.846, "400 K": 1.07, "500 K": 1.23, "600 K": 1.35}, "vibrational_entropy_at_300_k_j_per_k_and_mole_of_atoms": 8.56, "zero_point_energy_mev_per_atom": 161.0}, "vibrations": {"method": "Our sums over the same harmonic r²SCAN+rVV10 modes and Allen–Feldman diffusivities of our DFT code, with the cells pooled. A participation ratio is 1 where all atoms share a mode's energy equally.", "known_error": "They weren't checked against measurements. In four cells of various glasses, VASP's wavenumbers agreed within about 5 cm⁻¹ (root mean square). So small a cell describes the lowest band poorly, and overstates a localised mode's participation ratio.", "columns": ["per cent of the modes", "their mean diffusivity in mm²/s", "per cent of the conductivity at 300 K", "their mean participation ratio at Γ"], "by_wavenumber_per_cm": {"0 to 200": [7.9, 0.941, 34.4, 0.29], "200 to 400": [18.0, 0.576, 42.0, 0.33], "400 to 600": [16.5, 0.333, 17.1, 0.34], "600 to 800": [14.9, 0.153, 4.8, 0.25], "800 to 1000": [12.4, 0.082, 1.3, 0.14], "1000 to 1200": [8.2, 0.041, 0.3, 0.1], "1200 to 1400": [8.7, 0.028, 0.1, 0.08], "1400 to 1600": [5.7, 0.018, 0.0, 0.06], "1600 to 1800": [0.7, 0.003, 0.0, 0.03], "1800 to 2000": [0.1, 0.0, 0.0, 0.01], "2000 to 2200": [0.5, 0.001, 0.0, 0.01], "2200 to 2400": [0.4, 0.0, 0.0, 0.01], "2600 to 2800": [0.1, 0.0, 0.0, 0.01], "2800 to 3000": [1.9, 0.0, 0.0, 0.01], "3000 to 3200": [3.5, 0.001, 0.0, 0.01], "3200 to 3400": [0.5, 0.0, 0.0, 0.01]}}, "notes_on_the_results": {"remarks": ["2 of the 6 melts ended with crystallites or stacked layers, and are left out."]}, "run_times": ["r²SCAN+rVV10 relaxation, perturbation theory and Allen–Feldman sums in our DFT code, 4 runs (114 to 116 atoms): 483 to 533 s each on 16 vCPUs (AMD EPYC)."]}